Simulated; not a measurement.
{"material": "amorphous Ge₉Se₈₁S₁₀", "family": "selector and phase-change alloys", "design": {"base": "Se", "second": "Ge", "second_percent": 9, "third": "S", "third_percent": 10, "fourth": null, "fourth_percent": 0}, "nominal_atomic_percent": {"Ge": 9.0, "S": 10.0, "Se": 81.0}, "method": "One cell of this glass, which learned potentials quenched from the melt and DFT then relaxed. One cell's values scatter about the glass's. The melts were cooled under a load, which was chosen to bring six trial glasses near their measured densities. So fast a quench leaves more disorder than a real glass has, and the composition may really crystallise or unmix. VASP then calculated the cells in r²SCAN+rVV10 at one k-point, without spin. A cell counts as relaxed if no force is over 0.15 eV/Å. A learned potential proposes how the ions follow a strain or a field, and directions in which it slides are pinned. That can leave one cell's modulus a fifth too high. The moduli are Voigt's averages, an upper bound. Neighbours are counted within 0.4 Å of the sum of their covalent radii but not across four-membered rings, and their means are over the atoms. The mean bond length averages each kind of bond's median. The formation energy is from the elements' crystals and molecules, whose runs had their own cutoff and k-meshes, with no correction. The electrons' responses are plain r²SCAN's. The spectrum is of independent electrons on a finer mesh, with the empty bands raised by HSE06's shift. Tauc's line is fitted where α is 100,000 to 400,000 per cm. The index is at 1550 nm, from that spectrum alone. The index leaves out the defects' absorption, below the Tauc gap or under 0.25 eV in r²SCAN. A nearly gapless cell's index can be a fifth from the others'.", "check_against_measurements": {"summary": "Against measurements on chalcogenide films and glasses, this method's mean error, and its root-mean-square error in a change, were: density 3% low and 4% (32 cases, and 1 with no value); Young's modulus 14% low and 20% (32 cases); index 7% high and 11% (18 cases); dielectric constant κ 4% high and 24% (8 cases, and 2 with no value); Tauc gap 22% low and 29% (27 cases). Over amorphous materials of all sorts, they were 1% high and 2% for 50 bond lengths, and 1% high and 13% for 53 coordination numbers. Between like materials the Tauc gap did no better than predicting no change. There were too few cases to judge dielectric constant κ. No formation energy or thermal conductivity was compared.", "properties": {"density": {"bar": "met", "least_change_taken_as_resolved": "10%"}, "Young's modulus": {"bar": "missed, with an error in a change of 20%, against a bar of 13% and 44% for predicting no change", "least_change_taken_as_resolved": "22%"}, "refractive index": {"bar": "missed, with an error in a change of 11%, against a bar of 3.5% and 22% for predicting no change", "least_change_taken_as_resolved": "13%"}, "mean bond length": {"bar": "missed, with an error in a change of 2.7% among films, against a bar of 2% and 22% for predicting no change", "least_change_taken_as_resolved": "4%"}, "mean coordination number": {"bar": "missed, with an error in a change of 13% (15% among films), against a bar of 10% and 69% for predicting no change", "least_change_taken_as_resolved": "17%"}}, "failed": {"Tauc gap, between like materials": "an error in a change of 29%, against a bar of 9% and 24% for predicting no change"}}, "atoms_in_the_cell": {"Ge": 9, "S": 10, "Se": 81}, "density_g_per_cm3": 4.027, "youngs_modulus_gpa": 11.166, "mean_coordination": 2.22, "mean_bond_length_angstrom": 2.346, "formation_energy_ev_per_atom": 0.015, "static_dielectric_constant": 8.8, "refractive_index": 2.59, "tauc_gap_ev": 1.601, "bulk_modulus_gpa": 10.856, "shear_modulus_gpa": 4.202, "electronic_dielectric_constant": 6.663, "hse06_gap_between_levels_at_gamma_ev": 1.495, "failures": [], "structure_from_the_learned_potential": {"cubic_cell_side_angstrom": 14.509, "positions_angstrom": {"Ge": [[4.165, 7.005, 8.113], [13.852, 7.181, 11.305], [13.013, 1.677, 8.802], [10.679, 3.108, 4.616], [6.123, 5.254, 10.587], [3.223, 4.967, 5.492], [8.008, 3.801, 2.53], [4.597, 8.238, 4.882], [1.416, 7.985, 14.401]], "S": [[4.557, 7.146, 14.158], [4.655, 8.877, 7.017], [2.307, 6.115, 7.188], [12.258, 4.642, 4.993], [3.095, 6.963, 1.053], [4.985, 6.026, 4.598], [8.032, 7.568, 6.114], [10.598, 1.508, 6.177], [2.575, 11.257, 8.831], [1.444, 0.881, 4.813]], "Se": [[12.434, 8.833, 12.264], [8.868, 5.635, 1.282], [11.9, 11.775, 10.504], [12.613, 1.284, 13.683], [14.001, 10.635, 5.324], [12.259, 4.768, 7.216], [11.13, 2.303, 2.419], [4.857, 11.547, 3.827], [8.683, 11.815, 9.093], [1.591, 0.052, 9.465], [10.205, 10.249, 10.106], [6.06, 5.581, 8.232], [3.655, 7.754, 10.333], [8.095, 7.404, 3.914], [6.95, 1.31, 6.011], [0.111, 3.421, 9.284], [1.819, 10.782, 4.984], [8.91, 1.697, 1.857], [10.004, 7.471, 7.027], [3.961, 4.516, 11.354], [2.096, 14.475, 13.288], [6.643, 13.554, 6.523], [13.819, 14.238, 9.924], [0.806, 2.715, 11.427], [13.312, 8.303, 8.068], [6.687, 12.901, 4.226], [6.371, 9.427, 3.848], [5.806, 3.925, 1.659], [1.156, 12.521, 2.451], [2.119, 13.114, 7.714], [5.699, 9.011, 0.115], [10.02, 5.155, 7.697], [6.995, 7.099, 11.792], [8.518, 4.093, 4.816], [4.697, 11.38, 9.345], [0.641, 8.051, 9.526], [7.241, 2.337, 9.032], [13.557, 10.582, 7.621], [14.298, 8.984, 1.338], [13.921, 11.509, 13.457], [9.605, 10.351, 5.808], [2.417, 9.871, 13.264], [4.631, 12.458, 11.492], [7.788, 10.518, 7.444], [10.908, 12.235, 5.92], [12.422, 5.466, 10.403], [2.494, 8.793, 3.862], [11.418, 7.779, 3.286], [8.264, 12.488, 12.29], [5.918, 1.816, 0.618], [8.442, 13.401, 14.449], [4.951, 1.405, 9.517], [10.185, 0.671, 10.966], [0.404, 2.846, 4.681], [11.068, 5.743, 2.036], [3.876, 10.497, 0.458], [0.874, 6.247, 12.874], [13.851, 3.225, 13.192], [11.267, 12.041, 2.203], [2.396, 1.461, 0.517], [6.511, 13.79, 11.341], [1.811, 4.406, 3.625], [10.849, 2.383, 9.51], [10.362, 6.54, 10.797], [9.638, 10.406, 1.747], [7.679, 3.489, 10.981], [12.716, 0.98, 6.47], [4.557, 2.232, 11.608], [4.951, 1.891, 4.947], [11.788, 7.515, 14.058], [0.358, 13.342, 0.127], [10.399, 1.689, 13.051], [3.691, 2.936, 6.613], [11.736, 12.243, 12.836], [7.7, 11.725, 1.358], [10.07, 6.062, 13.002], [14.505, 13.991, 3.784], [5.745, 8.777, 10.602], [4.246, 0.58, 1.685], [13.708, 7.433, 3.075], [10.418, 13.385, 3.898]]}}, "structure_relaxed_by_dft": {"cubic_cell_side_angstrom": 14.485, "positions_angstrom": {"Ge": [[3.98, 7.064, 8.007], [13.722, 7.202, 11.329], [13.173, 1.84, 9.387], [11.225, 3.099, 5.02], [5.96, 5.191, 10.424], [3.081, 5.045, 5.37], [8.456, 3.572, 2.989], [4.636, 8.321, 4.823], [1.452, 8.078, 14.379]], "S": [[4.483, 7.057, 14.126], [4.64, 8.939, 6.974], [2.113, 6.312, 6.965], [12.613, 4.815, 5.433], [3.036, 6.988, 1.089], [4.893, 6.08, 4.498], [7.697, 6.954, 6.107], [11.337, 1.367, 6.452], [2.438, 11.276, 8.939], [1.159, 0.781, 4.197]], "Se": [[12.106, 8.834, 12.149], [9.113, 5.38, 1.571], [11.457, 11.836, 9.95], [12.285, 1.168, 14.015], [14.248, 11.018, 5.369], [12.36, 5.088, 7.633], [11.661, 2.387, 2.781], [5.011, 11.684, 3.547], [8.049, 11.431, 8.915], [1.496, 0.013, 9.992], [9.786, 10.168, 9.822], [5.771, 5.488, 8.087], [3.499, 7.758, 10.249], [8.155, 7.453, 4.04], [6.488, 1.627, 5.383], [0.292, 3.531, 10.095], [2.084, 11.076, 5.018], [9.489, 1.55, 2.297], [9.249, 7.572, 7.523], [3.808, 4.586, 11.312], [2.58, 14.228, 13.531], [6.931, 13.897, 5.962], [13.689, 14.324, 10.586], [0.808, 2.661, 12.235], [13.118, 8.553, 7.997], [6.996, 12.896, 3.81], [6.522, 9.434, 3.84], [6.225, 3.669, 2.166], [0.634, 12.561, 1.746], [1.876, 13.234, 8.075], [5.671, 8.913, 0.044], [10.044, 5.383, 8.03], [6.858, 7.022, 11.641], [9.046, 4.023, 5.248], [4.604, 11.36, 9.264], [0.426, 8.037, 9.459], [6.841, 2.205, 8.851], [13.623, 10.823, 7.632], [14.282, 9.103, 1.299], [13.45, 10.73, 12.737], [9.981, 10.458, 5.778], [2.427, 9.886, 13.138], [4.711, 12.242, 11.497], [7.813, 10.62, 6.647], [10.967, 12.452, 5.106], [12.313, 5.322, 10.849], [2.651, 9.152, 3.749], [11.556, 7.863, 3.493], [8.286, 12.669, 12.149], [6.452, 1.649, 0.943], [8.41, 13.244, 14.413], [4.571, 1.376, 9.563], [10.093, 0.807, 11.041], [0.388, 2.872, 4.37], [11.338, 5.885, 2.073], [3.915, 10.478, 0.378], [0.79, 6.332, 12.89], [13.618, 3.111, 13.81], [11.445, 11.267, 1.457], [2.917, 1.213, 0.845], [6.378, 13.839, 11.324], [1.811, 4.494, 3.398], [10.914, 2.55, 9.698], [10.225, 6.465, 10.962], [9.588, 9.85, 0.755], [7.493, 3.36, 10.73], [13.449, 1.265, 7.045], [4.396, 2.311, 11.644], [4.159, 1.64, 4.976], [11.734, 7.368, 14.333], [0.416, 13.436, 14.047], [10.159, 1.722, 13.209], [3.382, 3.074, 6.654], [11.609, 12.152, 12.278], [7.756, 11.28, 1.047], [9.845, 6.301, 13.273], [14.072, 14.137, 3.099], [5.637, 8.716, 10.471], [4.817, 0.25, 1.873], [13.84, 7.677, 3.207], [10.511, 12.878, 2.803]]}}, "run_times": ["melt and quench on a learned NEP in LAMMPS, and an anneal on PET-MAD-S 1.6, 6 runs (100 atoms): 1,220 to 1,337 s each on 4 vCPUs (AMD EPYC).", "r²SCAN+rVV10 relaxation in VASP, 6 runs (100 atoms): 725 to 4,110 s each on 16 vCPUs (AMD EPYC, Intel Xeon).", "r²SCAN response to a field in VASP, 4 runs (100 atoms): 2,512 to 3,212 s each on 16 vCPUs (AMD EPYC).", "r²SCAN+rVV10 force constants in VASP, 4 runs (100 atoms): 513 to 1,329 s each on 16 vCPUs (AMD EPYC, Intel Xeon).", "r²SCAN+rVV10 elastic constants in VASP, 6 runs (100 atoms): 918 to 1,626 s each on 16 vCPUs (AMD EPYC, Intel Xeon).", "HSE06 levels in VASP, 4 runs (100 atoms): 176 to 260 s each on 16 vCPUs (AMD EPYC, Intel Xeon).", "r²SCAN optical spectrum in VASP, 4 runs (100 atoms): 633 to 1,398 s each on 16 vCPUs (AMD EPYC, Intel Xeon)."]}